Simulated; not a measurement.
{"material": "amorphous SiO₂/largely crystalline HfO₂ with an oxide layer of 75% Sc and 25% La", "family": "dipole layers between amorphous silica and largely crystalline hafnia", "design": {"dopant": "La", "codopant": "Sc", "share": 75}, "added_cations_1e14_per_cm2": {"La": 1.81, "Sc": 5.44}, "method": "Learned potentials made this structure. NEP89 quenched the two films, and PET-MAD relaxed them, and then, with every mass set to 25 u, melted the middle of the stack at 5000 K, held it at 3200 K for 4.5 ps, cooled it to 1400 K in 9 ps and then to 100 K, and relaxed it. r²SCAN at 500 eV (PAW, Γ point, dipole correction) then relaxed it for up to 12 steps, towards 0.12 eV/Å. Atoms tagged 0 stayed where the potentials put them, and those tagged 2 moved as one body. The undoped stacks' and crystalline oxides' values were calculated beforehand in the DFT code, with the same PAW files. A threshold shift is the vacuum step of a blank, which is the same stack with a layer of HfO₂, less this stack's.", "check_against_measurements": "This method missed its check: for six elements, differences between mean shifts were 0.32 V off, where 0.25 was allowed and predicting no change gives 0.44. That supports a large change's direction, and not its size. The other quantities are unchecked. Measured with Sc alone, in other stacks: −0.05 V for a whole film of its oxide, with fixed charge taken out (Adachi et al., ECS Transactions 11(4), 157, 2007).", "limits": "There is no silicon channel, gate metal or fixed charge, and the layer was put at the interface by hand. The potentials have no explicit long-range electrostatics. PET-MAD's energies favour large dipoles more than r²SCAN's do, so it probably exaggerates differences between layers. The slab's free faces can set its gap. The melt's height is fixed by an assumed volume for each oxide, which the added thickness mostly repeats.", "note": "This is one small glass. Its step scatters from glass to glass by 0.6 to 1.2 V, depending on the layer, so only the mean of many is a prediction. A state's shares are as the DFT code divides it among the atoms, and another division would give other shares.", "zero_of_the_shifts": "The blank only adds HfO₂ to HfO₂, which should shift nothing, yet its vacuum step lies 0.26 ± 0.05 V from that of the stack with no layer, for an unknown cause. So the zero of these shifts is unsure by about that much, and those from the blank were mostly more negative than the measured ones.", "threshold_shift_of_all_cells_V": {"mean": -0.344, "standard_error": 0.061, "cells": 128, "mean_from_the_stack_with_no_layer": -0.079}, "r2SCAN": {"vacuum_step_hafnia_less_silica_eV": -2.225, "slab_gap_eV": 3.929, "highest_filled_state_shares": {"Si": 0.04, "O": 0.94, "Hf": 0.0, "Sc": 0.0, "La": 0.02}, "lowest_empty_state_shares": {"Si": 0.0, "O": 0.39, "Hf": 0.53, "Sc": 0.07, "La": 0.01}, "threshold_shift_V": 0.25, "largest_force_left_eV_per_angstrom": 0.107, "dopants": {"La": {"effective_coordination_number": 4.67, "oxygen_bond_angstrom": 2.374, "share_of_its_oxygens_on_Si": 0.55, "share_of_its_oxygens_on_Hf": 0.55}, "Sc": {"effective_coordination_number": 5.15, "oxygen_bond_angstrom": 2.093, "share_of_its_oxygens_on_Si": 0.52, "share_of_its_oxygens_on_Hf": 0.6}}, "Si_O_Si_bridges": 40, "oxygens_on_one_Si": 16, "O_O_bonds": 0}, "structure_from_the_learned_potentials": {"cell_angstrom": [10.5, 10.5, 29.0], "elements": "Si Si O O O Si O Si Si O O Si O O Si O O O O O O Si O O Si Si Si Si O O O Si O O O O Si O Si O O O O O Si O O O Si O O Si O Si O O Si O O O Si O Si O O O O O Si O Si O O O O Hf O Hf O Hf O O Hf O Hf Hf O O Hf O O O Hf O Hf O Hf O O O Hf O Hf O Hf Hf O Hf O O O O O O O O O O O O Hf O O O O Hf Hf O O Hf O O O Hf Hf Hf O Hf O O Hf O O O Sc O O O O Sc La Sc O O O O O O O La Sc Sc O Sc", "tags": "01101100010001111011011010111101100111011111110010010011101000001100010021211111222212222112121221111122111221211121212122121212122221222111221111111111111111111111", "positions_angstrom": [[5.265, 9.789, 6.272], [7.454, 5.844, 9.294], [0.386, 9.92, 18.131], [4.364, 3.748, 6.677], [8.548, 5.408, 10.4], [2.594, 4.252, 14.278], [2.082, 4.79, 7.328], [4.171, 7.804, 8.286], [0.012, 1.104, 6.999], [7.3, 9.852, 18.014], [4.382, 6.175, 8.005], [0.307, 8.926, 6.008], [2.952, 1.602, 7.482], [9.176, 1.636, 11.948], [7.635, 2.079, 11.991], [2.102, 0.168, 15.176], [7.025, 7.594, 14.536], [5.263, 8.869, 7.65], [7.201, 2.825, 10.617], [1.202, 2.364, 16.601], [6.665, 4.502, 8.798], [5.284, 7.518, 10.944], [1.815, 2.933, 9.206], [0.81, 10.486, 6.111], [10.132, 0.904, 13.014], [8.231, 9.89, 6.244], [10.341, 7.887, 10.82], [5.682, 8.14, 15.254], [2.937, 4.608, 12.716], [0.975, 9.012, 10.842], [0.596, 0.721, 8.497], [6.338, 3.366, 14.304], [9.652, 7.468, 12.222], [3.448, 6.298, 5.636], [4.139, 8.991, 5.346], [6.623, 0.869, 12.124], [1.891, 10.212, 11.38], [5.594, 2.034, 14.91], [2.056, 1.378, 8.815], [6.952, 4.271, 15.501], [9.204, 8.378, 9.804], [1.14, 4.946, 14.652], [6.456, 6.912, 9.98], [5.376, 4.195, 13.304], [10.138, 5.089, 10.279], [4.785, 3.898, 10.74], [1.498, 8.148, 5.216], [10.365, 4.466, 8.804], [1.478, 1.658, 15.14], [6.758, 9.815, 5.586], [2.825, 8.132, 7.427], [5.969, 3.37, 9.731], [8.307, 6.558, 8.097], [2.994, 7.885, 5.819], [4.125, 8.019, 9.873], [2.617, 0.498, 10.103], [4.452, 4.738, 12.1], [8.932, 0.849, 6.636], [0.501, 6.504, 10.271], [9.318, 9.075, 5.318], [3.603, 5.219, 6.897], [0.397, 2.699, 6.889], [4.455, 2.186, 7.284], [5.073, 0.924, 6.447], [7.599, 2.982, 13.357], [0.023, 4.396, 11.668], [5.297, 2.321, 8.683], [10.45, 8.149, 7.426], [1.056, 3.74, 7.997], [2.851, 9.578, 12.535], [9.045, 8.014, 8.255], [8.076, 9.159, 7.677], [2.138, 5.656, 23.724], [9.092, 9.756, 20.084], [9.134, 5.656, 23.72], [9.105, 8.763, 18.085], [5.607, 7.024, 19.946], [3.816, 5.985, 19.743], [5.7, 8.681, 11.929], [5.719, 8.451, 18.529], [9.127, 2.846, 23.78], [2.133, 0.405, 23.73], [0.385, 1.697, 23.358], [0.389, 0.444, 21.774], [7.338, 0.674, 19.58], [9.141, 9.535, 22.26], [9.139, 0.407, 23.732], [0.384, 3.17, 21.972], [3.886, 6.945, 23.356], [4.044, 2.167, 17.775], [4.091, 4.789, 18.067], [5.636, 8.095, 23.783], [7.303, 5.78, 19.695], [5.632, 0.405, 23.716], [1.851, 8.36, 18.538], [7.394, 0.438, 21.774], [2.137, 4.283, 22.253], [9.109, 4.98, 20.148], [3.782, 7.558, 18.338], [2.079, 1.74, 19.39], [5.59, 3.369, 18.485], [5.683, 9.769, 20.136], [9.131, 4.281, 22.254], [7.372, 5.692, 21.774], [0.488, 5.498, 19.515], [3.883, 0.698, 19.549], [2.298, 4.448, 20.052], [5.629, 4.285, 22.257], [2.138, 2.848, 23.781], [2.018, 6.953, 19.98], [2.136, 8.098, 23.782], [7.693, 7.396, 18.58], [2.238, 9.769, 20.028], [5.603, 1.836, 19.892], [7.39, 8.416, 21.971], [5.757, 9.762, 15.391], [5.631, 5.653, 23.735], [3.617, 4.86, 15.352], [3.874, 0.436, 21.769], [0.012, 1.758, 14.392], [5.637, 9.527, 22.253], [5.629, 2.846, 23.781], [7.15, 4.59, 18.099], [3.887, 8.412, 21.963], [0.03, 7.32, 18.53], [3.881, 1.696, 23.35], [2.229, 3.428, 18.029], [3.883, 3.16, 21.955], [5.601, 4.52, 20.174], [7.385, 6.945, 23.358], [0.389, 8.416, 21.961], [0.39, 5.693, 21.769], [7.379, 3.166, 21.961], [0.325, 0.71, 19.668], [0.389, 6.949, 23.352], [2.138, 9.534, 22.255], [3.89, 5.689, 21.772], [0.336, 6.46, 16.052], [4.418, 10.08, 17.951], [9.392, 5.343, 16.954], [7.382, 1.699, 23.352], [9.141, 8.095, 23.784], [1.684, 5.442, 17.458], [9.102, 1.664, 19.216], [3.61, 6.397, 16.527], [6.839, 1.904, 17.659], [2.545, 2.629, 14.373], [4.134, 7.831, 14.794], [5.754, 7.271, 16.677], [9.056, 8.208, 14.036], [4.993, 10.445, 13.083], [5.421, 0.897, 16.561], [0.756, 7.561, 14.244], [1.965, 7.838, 16.498], [0.316, 3.643, 18.681], [9.525, 10.015, 13.542], [4.667, 6.291, 11.811], [1.02, 0.805, 12.183], [9.332, 8.082, 16.215], [9.082, 3.12, 17.194], [7.71, 6.033, 15.948], [2.273, 8.804, 14.507], [9.206, 6.067, 14.536], [0.044, 5.747, 13.077]]}, "structure_after_r2SCAN": {"cell_angstrom": [10.5, 10.5, 29.0], "elements": "Si Si O O O Si O Si Si O O Si O O Si O O O O O O Si O O Si Si Si Si O O O Si O O O O Si O Si O O O O O Si O O O Si O O Si O Si O O Si O O O Si O Si O O O O O Si O Si O O O O Hf O Hf O Hf O O Hf O Hf Hf O O Hf O O O Hf O Hf O Hf O O O Hf O Hf O Hf Hf O Hf O O O O O O O O O O O O Hf O O O O Hf Hf O O Hf O O O Hf Hf Hf O Hf O O Hf O O O Sc O O O O Sc La Sc O O O O O O O La Sc Sc O Sc", "tags": "01101100010001111011011010111101100111011111110010010011101000001100010021211111222212222112121221111122111221211121212122121212122221222111221111111111111111111111", "positions_angstrom": [[5.265, 9.789, 6.272], [7.482, 5.832, 9.288], [0.912, 9.932, 17.884], [4.364, 3.748, 6.677], [8.569, 5.396, 10.407], [2.779, 4.023, 14.245], [2.082, 4.79, 7.328], [4.171, 7.804, 8.286], [0.012, 1.104, 6.999], [7.789, 9.865, 17.674], [4.382, 6.175, 8.005], [0.307, 8.926, 6.008], [2.952, 1.602, 7.482], [9.498, 1.617, 11.812], [7.934, 1.968, 11.686], [2.381, -0.029, 14.992], [7.375, 7.431, 14.304], [5.263, 8.869, 7.65], [7.491, 2.617, 10.271], [1.66, 2.201, 16.407], [6.665, 4.502, 8.798], [5.357, 7.507, 10.914], [1.814, 2.93, 9.211], [0.81, 10.486, 6.111], [10.305, 0.814, 12.951], [8.231, 9.89, 6.244], [10.484, 7.859, 10.727], [6.022, 7.992, 14.97], [3.208, 4.556, 12.766], [1.154, 8.944, 10.72], [0.596, 0.721, 8.497], [6.715, 3.341, 14.106], [9.901, 7.423, 12.166], [3.448, 6.298, 5.636], [4.139, 8.991, 5.346], [7.019, 0.687, 11.857], [2.085, 10.107, 11.3], [6.024, 1.96, 14.675], [2.056, 1.378, 8.815], [7.524, 4.098, 15.28], [9.279, 8.369, 9.803], [1.353, 4.757, 14.593], [6.521, 6.949, 9.933], [5.638, 4.37, 13.453], [10.159, 5.076, 10.264], [5.138, 3.689, 10.939], [1.498, 8.148, 5.216], [10.365, 4.466, 8.804], [1.769, 1.445, 14.957], [6.758, 9.815, 5.586], [2.825, 8.132, 7.427], [6.134, 3.271, 9.687], [8.307, 6.558, 8.097], [2.994, 7.885, 5.819], [4.174, 8.027, 9.88], [2.704, 0.497, 10.051], [4.723, 4.7, 12.157], [8.932, 0.849, 6.636], [0.575, 6.455, 10.179], [9.318, 9.075, 5.318], [3.603, 5.219, 6.897], [0.397, 2.699, 6.889], [4.455, 2.186, 7.284], [5.073, 0.924, 6.447], [7.735, 3.014, 12.913], [0.111, 4.36, 11.612], [5.297, 2.321, 8.683], [10.45, 8.149, 7.426], [1.056, 3.74, 7.997], [3.144, 9.472, 12.353], [9.045, 8.014, 8.255], [8.076, 9.159, 7.677], [2.688, 5.662, 23.429], [9.589, 9.764, 19.796], [9.683, 5.662, 23.426], [9.617, 8.794, 17.849], [6.127, 7.0, 19.661], [4.322, 5.99, 19.472], [5.8, 8.604, 11.965], [6.23, 8.421, 18.253], [9.676, 2.852, 23.485], [2.682, 0.411, 23.435], [0.934, 1.703, 23.063], [0.938, 0.45, 21.48], [7.879, 0.677, 19.289], [9.69, 9.541, 21.966], [9.688, 0.413, 23.437], [0.934, 3.176, 21.677], [4.435, 6.952, 23.062], [4.614, 2.147, 17.494], [4.633, 4.803, 17.818], [6.185, 8.102, 23.489], [7.841, 5.774, 19.403], [6.181, 0.411, 23.422], [2.349, 8.356, 18.29], [7.943, 0.444, 21.479], [2.686, 4.289, 21.958], [9.635, 4.926, 19.85], [4.273, 7.549, 18.055], [2.662, 1.762, 19.095], [6.133, 3.357, 18.194], [6.241, 9.753, 19.85], [9.681, 4.287, 21.96], [7.921, 5.698, 21.48], [1.018, 5.457, 19.208], [4.428, 0.708, 19.272], [2.837, 4.45, 19.771], [6.178, 4.291, 21.962], [2.688, 2.854, 23.486], [2.526, 6.957, 19.719], [2.685, 8.104, 23.488], [8.204, 7.415, 18.321], [2.786, 9.788, 19.75], [6.155, 1.832, 19.624], [7.94, 8.422, 21.677], [5.988, 9.621, 15.062], [6.181, 5.66, 23.44], [3.702, 4.378, 15.524], [4.423, 0.442, 21.474], [0.219, 1.61, 14.374], [6.186, 9.533, 21.958], [6.178, 2.852, 23.486], [7.585, 4.69, 17.749], [4.436, 8.418, 21.669], [0.51, 7.334, 18.287], [4.43, 1.702, 23.056], [2.796, 3.434, 17.634], [4.432, 3.166, 21.661], [6.175, 4.494, 19.89], [7.935, 6.951, 23.064], [0.938, 8.422, 21.667], [0.94, 5.699, 21.475], [7.928, 3.172, 21.667], [0.91, 0.775, 19.366], [0.938, 6.955, 23.058], [2.687, 9.54, 21.96], [4.44, 5.695, 21.478], [0.728, 6.478, 15.895], [4.96, 10.076, 17.686], [9.86, 5.335, 16.848], [7.931, 1.705, 23.058], [9.69, 8.102, 23.489], [2.154, 5.49, 17.299], [9.646, 1.668, 18.94], [4.002, 6.274, 16.326], [7.408, 1.904, 17.402], [2.738, 2.407, 14.063], [4.498, 7.495, 14.612], [6.214, 7.207, 16.445], [9.268, 8.145, 13.912], [5.243, 10.582, 12.831], [6.014, 0.79, 16.328], [1.234, 7.397, 14.022], [2.41, 7.795, 16.273], [0.896, 3.589, 18.377], [9.544, 10.007, 13.458], [4.781, 6.214, 11.701], [1.234, 0.604, 12.239], [9.815, 8.12, 15.982], [9.67, 3.069, 16.861], [8.091, 5.919, 15.859], [2.698, 8.631, 14.288], [9.587, 6.053, 14.457], [0.387, 5.708, 12.981]]}, "run_times": ["melt and quench of 2 cells with the learned potential PET-MAD, 64 runs (164 atoms): 1,986 to 5,424 s each on 4 vCPUs (AMD EPYC, Intel Xeon).", "r²SCAN relaxation, 128 runs (164 atoms): 110 to 802 s each on 16 vCPUs (AMD EPYC, Intel Xeon).", "HSE06 single point, 4 runs (164 atoms): 373 to 626 s each on 16 vCPUs (AMD EPYC, Intel Xeon)."]}